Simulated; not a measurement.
{"property": "formation energy and charge levels of a defect in a 2D semiconductor or insulator", "host": "monolayer WSe₂ (2H)", "formula": "WSe2", "defect": "an adatom of Cd", "symbol": "Cd_ad", "series": ["Adatoms on monolayer WSe₂, with what is put in changing", "Monolayers with Cd as an adatom, with the host changing"], "method": "Plane-wave PAW DFT in our DFT code, on a free-standing monolayer that repeats only in its plane, with no symmetry and no vibrations. r²SCAN+rVV10 made 86 rough relaxations in a cell of 48 sites at one k-point, from different sites, remade bonds, random moves and net spins, and from the lowest neutral shapes among 120 relaxations in a learned potential. The search had no starts from the learned potential PET-MAD. In 3,051 other cases its starts gave a neutral form over 0.1 eV (4% of a typical gap) below the other first starts' in 1.0%, and such a form of another defect in 2.4%. That test covered only neutral states. r²SCAN+rVV10 relaxed the lowest few at each charge in the main cell of 108 sites at Γ, and HSE06, which has no dispersion here, relaxed the lowest few of those, and each charge's shape at the next. r²SCAN+rVV10 also tried HSE06's lowest. rev-vdW-DF2 relaxed only r²SCAN+rVV10's lowest, or failing that HSE06's. Each of these three functionals has its own lattice, which is held. Forces were brought under 0.025 eV/Å. The charges from −2 to +2 were tried. The screened hybrid is a single point on HSE06's structure. It is r²SCAN with a share of exact exchange that follows the sheet's calculated screening, from 6% at short range to 100% at long range. Spin–orbit coupling is only in the values that name it, which are single points with any moment along the normal. Each listed charge's lowest state in the main cell was tested by our DFT code's search for lower electronic states. A charged cell is corrected to a lone defect by our own form of the dielectric-slab correction (after Komsa and others, Phys. Rev. X 4, 031044), with r²SCAN+rVV10's static polarisabilities and the far atoms' potentials.", "lab_check_and_known_error": "This kind missed its lab check for levels, sites and ionisation energies, and passed it for the type of doping. The levels were measured by tunnelling in Mo and W dichalcogenides on substrates, while these sheets are free, and are themselves uncertain by 0.1 to 0.35 eV. With spin–orbit shifts added, HSE06's one-electron levels missed 21 measured depths by 0.30 eV on average (14% of the gap, against a mark of 10%), mostly by being shallower, and ordered 87% of clearly different pairs rightly. Its charge transition levels missed 12 by 0.29 eV (15%), the screened hybrid's by 0.27 (14%), and both ordered only 55% rightly. HSE06 had the measured type of doping in 24 of 26 cases, and the site, shape or spin in 10 of 14, some of them measured on thicker crystals, and two hosts' ionisation energies missed by 3% on average. Before doubtful measurements were set aside those were 25 of 29, 10 of 15 and, for three hosts, 6%. No formation energy was checked against a measurement. In r²SCAN+rVV10, and mostly in Mo and W dichalcogenides, a cell about twice as large moved formation energies and levels by 0.02 eV on average (under 1% of the mean energy or gap), though a shallow carrier's can move by 0.2. In that functional VASP repeated 49 formation energies to 0.02 eV on average (0.7% of their mean size), and 99 levels to under 0.01 eV (0.3% of the gap). In 59 cases from across this kind, a search with three times the starts found an HSE06 state that was over 0.1 eV lower (4% of a typical gap) at 10 of 195 charges, by up to 0.85 eV, though at none in a Mo or W dichalcogenide.", "definitions": "A defect counts as named while its guests stay near their sites and no other atom leaves its own by most of a bond. Other defects of the same atoms, such as swaps, weren't searched in full. Charge transition levels are thermodynamic, between the lowest shapes and spins found at each charge, and include the weakly screened energy of charging a sheet in vacuum. Of the band gaps, only the screened hybrid's and G₀W₀'s have that energy too, so a level just beyond another method's edge (a negative depth) can be inside a free sheet's gap. The screened hybrid's depths can be a few tenths of an eV too large, as its gap is mostly wider than G₀W₀'s and lacks spin–orbit coupling. A substrate or a dielectric would narrow the gap, and make donors and acceptors shallower. A carrier spreads over the cell if its mean weight on the outer half of the atoms is over 60% of that on all. A charge that is only such a carrier isn't counted, and a method that doesn't hold a charge has no value for its levels. A defect that is positive at mid-gap acts as a donor, and one that is negative as an acceptor, while a neutral one may still be a deep trap. There two charges are given where a level lies within 0.1 eV, and a neutral defect's spread carrier counts as given up. The screening length is 2π times the in-plane polarisability. One-electron levels are Kohn–Sham eigenvalues above that method's valence band, aligned by the far atoms with no charge correction. They're among the ten bands on either side of the last filled one, less those that spread over the cell. Without spin or spin–orbit coupling each holds two electrons. HSE06's solid reservoirs have r²SCAN+rVV10's cells, which are scaled to its own minimum unless they hold layers, chains or molecules. In a limit that is rich in one of the host's elements, the monolayer sets the other's, and no further compound is considered. A method in which the monolayer is unstable against its elements has no such limits. Heights count from the bent sheet, and nearest atoms are in Å from the defect's middle, with z along the normal. Moments are Hirshfeld's. A small v is a vacancy.", "notes": ["Cd_ad(0) is counted, in r²SCAN+rVV10 and the runs that start from it, with another shape. There: One Cd lies 3.01 Å beyond the sheet's outer plane of atoms, in line with a site of W along the normal, with 3 Se at 3.56 Å. No covalent bond's length joins the Cd to the sheet.", "At the charge +2 the atoms ended in HSE06 as another defect than when neutral, or didn't settle, so the levels and the stable charges leave it out.", "At the charge -1, r²SCAN+rVV10 didn't hold a further electron at the defect.", "At the charge -2, r²SCAN+rVV10 didn't hold a further electron at the defect."], "host_values": {"lattice_constants_Å": {"HSE06": [3.287], "r²SCAN+rVV10": [3.299], "rev-vdW-DF2": [3.304]}, "bonds_in_HSE06_Å": {"W–Se": [2.52]}, "band_gap_eV": {"HSE06": 2.08, "screened hybrid": 2.58, "r²SCAN+rVV10": 1.7, "rev-vdW-DF2": 1.6, "r²SCAN+rVV10 with spin–orbit coupling": 1.41, "G₀W₀ from r²SCAN, on HSE06's structure": 2.35}, "valence_band_from_the_vacuum_eV": {"HSE06": -5.47, "screened hybrid": -5.77, "r²SCAN+rVV10": -5.34, "rev-vdW-DF2": -5.31, "r²SCAN+rVV10 with spin–orbit coupling": -5.09}, "static_screening_length_in_r²SCAN+rVV10_Å": 44.1, "formation_energy_eV_per_formula_unit": {"HSE06": -1.94, "r²SCAN+rVV10": -1.62, "rev-vdW-DF2": -1.48}}, "formation_energy_when_neutral_eV": {"caution": "Some of these results are doubtful; see the notes after them.", "from hcp Cd": {"HSE06": 0.84, "r²SCAN+rVV10": 1.1, "rev-vdW-DF2": 0.67}, "notes_on_the_results": {"caution": ["At the charge 0, r²SCAN+rVV10 has another shape or spin than HSE06, and rev-vdW-DF2 starts from that."]}}, "energy_released_as_the_free_neutral_atom_joins_the_sheet_eV": {"HSE06": 0.03, "r²SCAN+rVV10": 0.23, "rev-vdW-DF2": 0.17}, "charge_with_the_Fermi_level_at_mid_gap": {"HSE06": "0", "screened hybrid": "0", "r²SCAN+rVV10": "0", "rev-vdW-DF2": "0"}, "charges_stable_within_the_gap": {"HSE06": [0], "screened hybrid": [0]}, "charge_transition_levels": [{"transition": "(+1/0)", "caution": "Some of these results are doubtful; see the notes after them.", "from_the_vacuum_eV": {"HSE06": -5.87, "screened hybrid": -5.77, "r²SCAN+rVV10": -5.69, "r²SCAN+rVV10 with spin–orbit coupling": -5.59}, "above_the_valence_band_eV": {"HSE06": -0.39, "screened hybrid": 0.0, "r²SCAN+rVV10": -0.35, "r²SCAN+rVV10 with spin–orbit coupling": -0.51}, "below_the_conduction_band_eV": {"HSE06": 2.47, "screened hybrid": 2.58, "r²SCAN+rVV10": 2.05, "r²SCAN+rVV10 with spin–orbit coupling": 1.92}, "notes_on_the_results": {"caution": ["At the charge 0, r²SCAN+rVV10 has another shape or spin than HSE06, and rev-vdW-DF2 starts from that. At the charge +1 the carrier is lower when spread over the cell in HSE06, where a higher state that holds it is counted."]}}], "agreement_of_the_methods": "HSE06, r²SCAN+rVV10 and rev-vdW-DF2 agree on the sign of the formation energy from the elements, and span 0.43 eV, or 39% of the largest. HSE06, screened hybrid, r²SCAN+rVV10 and rev-vdW-DF2 agree on its charge at mid-gap. From the vacuum, the 3 functionals' (+1/0) levels span 0.18 eV, or 9% of HSE06's gap.", "states": [{"charge": 1, "method": "HSE06", "net_spin_μB": 1, "structure": "One Cd lies 2.36 Å beyond the sheet's outer plane of atoms, in a hollow, with 3 Se at 3.04 Å.", "largest_moments_μB": ["Cd 0.54", "W 0.08", "W 0.08", "W 0.08"], "Bader_charges_e": ["Cd +0.53"], "one_electron_levels_in_the_gap_eV": {"HSE06": ["0.31: down, empty, 47% on Cd, 27% on W, 26% on Se"], "r²SCAN+rVV10 with spin–orbit coupling": ["0.05: empty"]}, "charge_correction_eV": 0.87, "nearest_atoms": ["Cd 0.00 0.00 4.03", "Se -1.65 0.95 1.67", "Se 0.01 -1.91 1.67", "Se 1.66 0.95 1.67", "W -1.64 -0.95 0.03", "W 0.01 1.90 0.03", "W 1.65 -0.95 0.03", "Se -3.29 -1.91 1.68", "Se 0.01 3.81 1.68", "Se 3.31 -1.91 1.68"], "next_states_found": [{"higher_by_eV": {"HSE06": 0.03}, "net_spin_μB": 1, "structure": "One Cd lies 2.30 Å beyond the sheet's outer plane of atoms, in line with a site of W along the normal, with 3 Se at 2.99 Å."}]}, {"charge": 0, "method": "HSE06", "net_spin_μB": 0, "structure": "One Cd lies 3.63 Å beyond the sheet's outer plane of atoms, in line with a site of W along the normal, with 3 Se at 4.09 Å. No covalent bond's length joins the Cd to the sheet.", "Bader_charges_e": ["Cd +0.03"], "one_electron_levels_in_the_gap_eV": {"HSE06": [], "r²SCAN+rVV10 with spin–orbit coupling": []}, "nearest_atoms": ["Cd 0.00 0.00 5.29", "Se -0.01 1.89 1.66", "Se 1.64 -0.96 1.66", "Se -1.65 -0.96 1.66", "Se 3.28 1.89 1.66", "Se -3.30 1.89 1.66", "Se -0.01 -3.80 1.66", "W -0.01 -0.01 0.01"]}], "run_times": ["r²SCAN+rVV10 single point in our DFT code (48 atoms): 18 s on 4 vCPUs (AMD EPYC).", "r²SCAN+rVV10 rough relaxations of the search, up to eight in turn, in our DFT code, 19 runs (49 atoms): 36 to 6,348 s each on 4 vCPUs (AMD EPYC 9755).", "relaxations with a learned potential, and not DFT (49 atoms): 11 s on one shared H100.", "r²SCAN+rVV10 single point in our DFT code, 4 runs (108 to 109 atoms): 36 to 188 s each on 16 vCPUs (AMD EPYC, AMD EPYC 9755).", "r²SCAN+rVV10 relaxation in our DFT code, 12 runs (109 atoms): 108 to 584 s each on 16 vCPUs (AMD EPYC 9755, Intel Xeon 6975P-C).", "HSE06 single point in our DFT code (108 atoms): 14 s on one H200.", "HSE06 relaxation in our DFT code, 7 runs (109 atoms): 14 to 68 s each on one H100.", "HSE06 search for a lower electronic state in our DFT code, 3 runs (109 atoms): 37 to 51 s each on one H100.", "r²SCAN+rVV10 search for a lower electronic state in our DFT code, 3 runs (109 atoms): 299 to 769 s each on 16 vCPUs (AMD EPYC 9755, Intel Xeon 6975P-C).", "screened hybrid single point in our DFT code (108 atoms): 24 s on one H100.", "screened hybrid single point with a search for a lower electronic state in our DFT code, 2 runs (109 atoms): 45 to 93 s each on one H100.", "rev-vdW-DF2 single point in our DFT code (108 atoms): 27 s on 16 vCPUs (AMD EPYC).", "rev-vdW-DF2 relaxation with a search for a lower electronic state in our DFT code, 2 runs (109 atoms): 111 to 554 s each on 16 vCPUs (AMD EPYC 9755).", "r²SCAN+rVV10 spin–orbit single point in our DFT code (108 atoms): 14 s on one H100.", "r²SCAN+rVV10 spin–orbit single point with a search for a lower electronic state in our DFT code, 2 runs (109 atoms): 23 to 39 s each on one H100."]}